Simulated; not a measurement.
{"formula": "BiNiSe", "space_group": "P2_13", "property": "electron–phonon coupling and superconductivity", "method": {"name": "Harmonic phonons and their coupling to the electrons by linear response in r²SCAN, without spin–orbit coupling, and then the isotropic Eliashberg equations, with an assumed μ* of 0.13, the conventional value (arXiv:cond-mat/9604124), which we take at the phonons' root mean square energy", "program": "dft", "known_error": "In our tests on 39 superconductors it gave 0.3 to 5.5 times the measured transition temperature, and typically 1.3 times, on 20 its λ was typically 1.5 times the value inferred from experiment, and a few metals that hardly superconduct, or don't, got transitions of up to 12 K."}, "notes": ["The mesh of phonons stands for a supercell 12 Å wide. The electrons' smearing of 0.4 eV, with which the phonons were calculated, can hide a weak charge-density wave. For the sums over the Fermi surface, the phonons and their coupling were interpolated onto a much denser mesh.", "Spin–orbit coupling is left out, which may matter with Bi.", "A transition temperature of zero means that none was found down to 0.1 K."], "caution": "Some of these results are doubtful; see the notes after them.", "structure": {"cell": {"a": 6.219}, "sites": [["Bi", "4a", 0.1149, 0.1149, 0.1149], ["Ni", "4a", 0.7676, 0.7676, 0.7676], ["Se", "4a", 0.3746, 0.3746, 0.3746]], "relaxed_in": "r²SCAN", "starting_structure": "a calculated one from the Materials Project"}, "values": {"electron_phonon_coupling_lambda": 0.3, "lambda_by_the_element_that_moves": {"Bi": 0.11, "Ni": 0.09, "Se": 0.1}, "three_lowest_branches_share_of_lambda_percent": 10, "most_strongly_coupled_share_of_the_zone_that_gives_half_of_lambda_percent": 44, "superconducting_temperature_K": 0.0, "superconducting_temperature_at_other_mu_star_K": {"0.10": 0, "0.16": 0}, "superconducting_temperature_anisotropic_K": 0.0, "sommerfeld_coefficient_with_phonon_enhancement_mJ_per_K2_per_mol_of_formula_units": 5.5, "states_of_both_spins_at_fermi_level_per_eV_per_atom": 0.61, "plasma_energy_eV": 2.7, "root_mean_square_fermi_speed_1e6_m_per_s": 0.31, "coupling_weighted_logarithmic_mean_phonon_energy_meV": 14, "coupling_weighted_root_mean_square_phonon_energy_meV": 17, "lambda_times_mean_square_phonon_energy_meV2": 84, "phonon_energy_below_which_half_of_lambda_lies_meV": 15, "highest_phonon_energy_meV": 25}, "ground_state": {"method": "r²SCAN", "program": "dft", "energy_above_hull_meV_per_atom": 15, "magnetic_order": "none"}, "notes_on_the_results": {"notes": ["The density of states is averaged over much less than 0.1 eV, and a mean over that range differs from it.", "With an eighth of the points on the mesh for the Fermi surface, λ comes out within 1%. The density of states on the mesh for the Fermi surface is 6% above the converged one, so λ is probably about as much too high. The figure that is given for the states at the Fermi level is the converged one, and not the mesh's. There were 2 runs, in which the phonons' mesh, the k-points and the Fermi surface's mesh stood for supercells of the following widths. At 12, 37 and 87 Å, the Fermi surface wasn't well resolved, and λ was 0.30. The run at 12, 37 and 124 Å gave this result. The phonons' own mesh wasn't refined."]}, "run_times": {"this_property": ["r²SCAN single point, 2 runs (12 atoms): 10 s (54 k-points) and 46 s (432 k-points) on 4 vCPUs (Intel Xeon).", "r²SCAN relaxation (12 atoms, 250 k-points, 2 steps): 5 s on 16 vCPUs (AMD EPYC).", "r²SCAN DFPT electron–phonon coupling with its ground state, Boltzmann resistivity and Eliashberg equations, 2 runs (12 atoms, 6×6×6 k-mesh, 2×2×2 q-mesh): 22 min (14×14×14 fine k- and q-mesh) and 24 min (20×20×20 fine k- and q-mesh) on 60 vCPUs (Intel Xeon).", "Together these used 46 vCPU-hours."]}}